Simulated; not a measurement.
{"formula": "CoRhIr2", "space_group": "I4/mmm", "property": "plasma frequency and Fermi velocity", "method": {"name": "r²SCAN", "program": "The DFT code and BoltzTraP2 26.3.1", "known_error": "In our tests on 28 metals, its plasma frequencies missed the measured ones by 13% in the median and were mostly too high, most of all in the magnets Fe and FeSn, at 1.7 and 2.6 times the measured."}, "notes": ["BoltzTraP2 interpolated the bands from 851 irreducible k-points. The sums over the Fermi surface are at 300 K, without spin–orbit coupling. The plasma frequency is Drude's, unscreened. All electrons are taken to have one mean free path λ, which isn't calculated. Correlations that make electrons heavier are left out.", "These are the figures of the magnetic order that is given, and can change much with that order.", "The remaining notes are on the crystal's structure and ground state.", "r²SCAN puts the magnetic metals Cr, Fe and Co too low in energy beside many of their compounds, so one that has been made can seem unstable, most of all where that element is among its competing phases.", "r²SCAN can give a metal moments that are too large, or that the real one lacks, and can choose the wrong order."], "values": {"plasma_frequency_eV": 6.37, "rms_fermi_velocity_1e5_m_per_s": 5.52, "resistivity_times_mean_free_path_1e-16_ohm_m2": 7.24, "lowest_plasma_frequency_eV": 5.85, "highest_plasma_frequency_eV": 6.61, "resistivity_times_mean_free_path_along_best_axis_1e-16_ohm_m2": 6.95, "resistivity_times_mean_free_path_along_worst_axis_1e-16_ohm_m2": 7.92, "spin_polarisation_of_current_percent": -20}, "structure": {"cell": {"a": 3.798, "c": 7.452}, "sites": [["Co", "2a", 0, 0, 0], ["Rh", "2b", 0, 0, 0.5], ["Ir", "4d", 0, 0.5, 0.25]], "relaxed_in": "r²SCAN", "starting_structure": "a calculated one from the Alexandria database"}, "ground_state": {"method": "r²SCAN", "program": "dft", "energy_above_hull_meV_per_atom": 19, "magnetic_order": "ferromagnetic"}, "notes_on_the_results": {"notes": ["The plasma frequency is 6.61 eV in the ab plane and 5.85 along c, with a root mean square of 6.37.", "The resistivity times λ is 6.95 × 10⁻¹⁶ Ω m² in the ab plane and 7.92 along c, with a harmonic mean of 7.24.", "The mean plasma frequency is 4.03 eV for the majority spin and 4.93 eV for the minority spin, which add in squares. In these sums the two spins have 0.26 and 0.43 states per eV and atom, with root-mean-square velocities of 5.69 and 5.41 × 10⁵ m/s. With one relaxation time, the current's spin polarisation is 20%, in favour of the minority spin."]}, "run_times": {"this_property": ["r²SCAN single point with band energies, 5 runs (4 atoms, 3,888 k-points, spin-polarised): from 10 s (bands at 163 k-points) to 19 s (bands at 330 k-points) on 16 vCPUs (Intel Xeon), summing to 67 s.", "BoltzTraP2, band interpolation and Boltzmann transport, 3 runs (4 atoms, 12 bands): from 14 s (163 irreducible k-points) to 21 s (851 irreducible k-points) on 4 vCPUs (AMD EPYC), summing to 51 s.", "Together these used 21 vCPU-minutes."]}}